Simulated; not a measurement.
{"formula": "LiCl", "space_group": "Fm-3m", "property": "the optical frequencies, with the atoms that move in each", "method": {"name": "lattice dynamics at Γ, starting from the crystal as relaxed in PBE", "program": "our DFT code", "run_in": "PBE", "as_run": ["Our DFT code calculated the vibrations at Γ by perturbation theory in PBE, for the relaxed crystal."], "in_general": "The harmonic frequencies at the zone centre of the primitive cell are calculated in the ground state's own method and magnetic order, for a metal or an insulator. They leave out the longitudinal shift, anharmonicity and the rest of the zone, so they can't show that a crystal is stable. Against 15 or more crystals' measurements, r²SCAN's and HSE06's highest frequency was typically 2 or 3% off, more if soft. Our DFT code gives the force constants, or VASP the forces on displaced atoms, from which our own scripts take them. The scripts impose the crystal's symmetry and the acoustic sum rule, and find the modes."}, "notes": ["Our DFT code calculated the vibrations at Γ by perturbation theory in PBE, for the relaxed crystal."], "structure": {"cell": {"a": 5.15}, "sites": [["Li", "4a", 0, 0, 0], ["Cl", "4b", 0.5, 0.5, 0.5]], "relaxed_in": "PBE", "starting_structure": "a measured one from the Crystallography Open Database"}, "values": {"lowest_optical_vibration_at_Γ_in_cm⁻¹": 167, "highest_vibration_at_Γ_without_the_longitudinal_shift_in_cm⁻¹": 167}, "notes_on_the_results": {"notes": ["Optical vibrations at Γ in cm⁻¹: 167 (×3). Its kinetic energy is 84% Li and 16% Cl. In a polar crystal these are the transverse frequencies.", "Each element's frequency in cm⁻¹, if one of its atoms moved in every primitive cell, all in step, with the other atoms held, as a root mean square over sites and directions: Li 153 and Cl 68. That leaves out the forces between an atom and its own copies, the nearest 3.6 Å away, so an atom that moved alone could be far faster. The root mean square of all the frequencies at Γ, with the three acoustic ones as zero, is 118 cm⁻¹."]}, "run_times": {"this_calculation": ["Our DFT code, PBE DFPT Γ-point phonons with their ground state (2 atoms, 7×7×7 k-mesh): 2 s on 4 vCPUs (Intel Xeon)."]}}